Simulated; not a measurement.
{"formula": "GdRh5", "space_group": "P6/mmm", "property": "relaxed structure and formation energy", "method": {"name": "r²SCAN", "program": "dft", "known_error": "On alloys and other crystals with few anions or none in our tests, it missed measured formation enthalpies by 0.05 eV per atom and volumes by 1.5% on average. Its competing phases and elements may have used one too. Put on one zero, their energies agreed within 0.13 meV per atom in nine of ten, but about one magnetic run in fifty ended in another state."}, "notes": ["A learned potential took the relaxation's first steps, and DFT finished it. No distortion of lower symmetry was looked for, except any that an order of spins or orbitals brings, so the crystal may be unstable against one.", "The hull is built from a list of measured and predicted phases of these elements, in the same method. Most of those were relaxed by a learned potential and then loosely by DFT, which in a few left the potential's cell as it was.", "In our tests the cohesive energies of 22 transition metals missed by 0.4 eV per atom on average, and a compound carries its elements' errors in proportion.", "The states at the Fermi level are averaged over about 0.1 eV.", "A label such as Rh1 counts that element's sites, in the structure's order.", "The formation energy is relative to ferromagnetic hcp Gd and fcc Rh.", "Our list of phases has no other structure of this formula, so none was compared.", "r²SCAN can choose the wrong magnetic order in a metal."], "caution": "Some of these results are doubtful; see the notes after them.", "structure": {"cell": {"a": 5.196, "c": 4.293}, "sites": [["Gd", "1a", 0, 0, 0], ["Rh", "2c", "1/3", "2/3", 0], ["Rh", "3g", 0.5, 0, 0.5]], "relaxed_in": "r²SCAN", "before_relaxation": {"source": "a measured one from the Crystallography Open Database", "space_group": "P6/mmm", "cell": {"a": 5.168, "c": 4.306}, "sites": [["Gd", "1a", 0, 0, 0], ["Rh", "2c", "1/3", "2/3", 0], ["Rh", "3g", 0.5, 0, 0.5]]}}, "values": {"formation_energy_eV_per_atom": -0.306, "energy_above_hull_meV_per_atom": 70, "cohesive_energy_eV_per_atom": 5.51, "band_gap_eV": 0.0, "states_at_fermi_level_per_eV_per_atom": 1.16, "unenhanced_sommerfeld_coefficient_mJ_per_K2_per_mol_of_atoms": 2.74, "density_g_per_cm3": 11.11, "volume_Å3_per_atom": 16.73, "magnetic_order": "ferromagnetic", "kind_of_order_is_decided_in_this_method": false, "net_moment_μB_per_formula_unit": 6.88, "dimensions_of_bonding": 3, "is_polar": false, "nearest_neighbours_Å": {"Rh–Rh": 2.6, "Gd–Rh": 3.0}, "neighbours": {"Gd": "18 Rh (6 at 3.00 and 12 at 3.37 Å)", "Rh1": "9 Rh (6 at 2.62 and 3 at 3.00 Å) and 3 Gd at 3.00 Å", "Rh2": "8 Rh (4 at 2.60 and 4 at 2.62 Å) and 4 Gd at 3.37 Å [icosahedron]"}, "lowest_mixture_of_other_formulas": [{"formula": "GdRh3", "space_group": "P6_3/mmc", "share_of_atoms": 0.667, "formation_energy_eV_per_atom": -0.564, "structure_is_from": "the Materials Project"}, {"formula": "Rh", "share_of_atoms": 0.333}], "energy_above_that_mixture_meV_per_atom": 70}, "measured": ["Measured at an unlisted temperature: a = 5.168 Å and c = 4.306 Å (Zeitschrift für Metallkunde 64, 197, 1973; COD 1523670). The relaxed volume is 0.8% larger.", "Measured: volume 16.60 Å³/atom (diffraction)."], "notes_on_the_results": {"notes": ["The relaxed crystal is itself among the listed phases, one from the Materials Project, and the Materials Project or the COD lists a sample in its space group.", "The magnetic order is undecided, since the lowest states are too close to rank with confidence."]}, "run_times": {"relaxation_and_ground_state": ["r²SCAN single point, 6 runs (spin-polarised): from 8 s (6 atoms, 150 k-points) to 26 s (6 atoms, 1,200 k-points) on 4 vCPUs (AMD EPYC), summing to 97 s.", "r²SCAN single point, 3 runs (12 atoms, spin-polarised): from 14 s (384 k-points, light settings) to 21 s (600 k-points) on 16 vCPUs (AMD EPYC), summing to 49 s.", "r²SCAN relaxation (6 atoms, 441 k-points, spin-polarised, 5 steps): 19 s on 4 vCPUs (AMD EPYC).", "r²SCAN relaxation, 2 runs (spin-polarised, 4 steps): 13 s (6 atoms, 1,200 k-points) and 44 s (12 atoms, 600 k-points) on 16 vCPUs (AMD EPYC).", "r²SCAN single point with band energies (6 atoms, 1,200 k-points, bands at 192 k-points, spin-polarised): 13 s on 16 vCPUs (AMD EPYC).", "Together these used 39 vCPU-minutes."]}}